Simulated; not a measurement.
{"material": "amorphous SiO₂/largely crystalline HfO₂ with an oxide layer of 75% Gd and 25% Th", "family": "dipole layers between amorphous silica and largely crystalline hafnia", "design": {"dopant": "Gd", "codopant": "Th", "share": 25}, "added_cations_1e14_per_cm2": {"Gd": 5.44, "Th": 1.81}, "method": "Learned potentials made this structure. NEP89 quenched the two films, and PET-MAD relaxed them, and then, with every mass set to 25 u, melted the middle of the stack at 5000 K, held it at 3200 K for 4.5 ps, cooled it to 1400 K in 9 ps and then to 100 K, and relaxed it. r²SCAN in VASP at 420 eV (PAW, Γ point, dipole correction) then relaxed it for up to 12 steps, towards 0.12 eV/Å. Atoms tagged 0 stayed where the potentials put them, and those tagged 2 moved as one body. A threshold shift is the vacuum step of a blank, which is the same stack with a layer of HfO₂, less this stack's. The learned potential is poor for open 4f shells, so it melted Y in place of Gd, and only the DFT relaxation tells the two apart. There Gd is trivalent, with its 4f electrons held in the core, so their levels are left out of the gap. Our DFT code has no PAW file of Eu, Gd or Yb with 4f in the core, so VASP calculated these cells. The undoped ones are our DFT code's.", "check_against_measurements": "This method missed its check: for six elements, differences between mean shifts were 0.32 V off, where 0.25 was allowed and predicting no change gives 0.44. That supports a large change's direction, and not its size. The other quantities are unchecked. Measured with Gd alone, in other stacks: about −0.35 V from a cap of unknown dose, though +0.11 V without the gate's silicon overlayer (Caraveo-Frescas et al., Applied Physics Letters, 2012). No measured shift was compared for Th.", "limits": "There is no silicon channel, gate metal or fixed charge, and the layer was put at the interface by hand. The potentials have no explicit long-range electrostatics. PET-MAD's energies favour large dipoles more than r²SCAN's do, so it probably exaggerates differences between layers. The slab's free faces can set its gap. The melt's height is fixed by an assumed volume for each oxide, which the added thickness mostly repeats.", "note": "This is one small glass. Its step scatters from glass to glass by 0.6 to 1.2 V, depending on the layer, so only the mean of many is a prediction. A state's shares are of its weight inside VASP's PAW spheres, and another division would give other shares.", "zero_of_the_shifts": "The blank only adds HfO₂ to HfO₂, which should shift nothing, yet its vacuum step lies 0.26 ± 0.05 V from that of the stack with no layer, for an unknown cause. So the zero of these shifts is unsure by about that much, and those from the blank were mostly more negative than the measured ones.", "threshold_shift_of_all_cells_V": {"mean": -0.355, "standard_error": 0.073, "cells": 128, "mean_from_the_stack_with_no_layer": -0.09}, "r2SCAN": {"vacuum_step_hafnia_less_silica_eV": -1.119, "slab_gap_eV": 4.25, "highest_filled_state_shares": {"O": 0.94, "Si": 0.0, "Hf": 0.02, "Th": 0.01, "Gd": 0.02}, "lowest_empty_state_shares": {"O": 0.14, "Si": 0.0, "Hf": 0.86, "Th": 0.0, "Gd": 0.0}, "threshold_shift_V": -0.508, "largest_force_left_eV_per_angstrom": 0.284, "dopants": {"Gd": {"effective_coordination_number": 5.53, "oxygen_bond_angstrom": 2.319, "share_of_its_oxygens_on_Si": 0.5, "share_of_its_oxygens_on_Hf": 0.7}, "Th": {"effective_coordination_number": 5.85, "oxygen_bond_angstrom": 2.366, "share_of_its_oxygens_on_Si": 0.31, "share_of_its_oxygens_on_Hf": 0.69}}, "Si_O_Si_bridges": 39, "oxygens_on_one_Si": 18, "O_O_bonds": 0}, "structure_from_the_learned_potentials": {"cell_angstrom": [10.5, 10.5, 29.0], "elements": "O O O Si O Si Si Si O O O O O O Si O Si Si O O O O O O Si O Si O O Si Si Si O Si O O O Si Si O O O O O O O O Si O O O Si O Si O O O O O O Si O Si O Si O Si O Si O Si O O O O O O O Hf O O O O O O Hf Hf Hf O Hf O Hf O O Hf O O O O O O O O O O Hf O O Hf O O O O Hf O Hf Hf O O O O Hf O Hf O O Hf O O O Hf Hf O O Hf Hf Hf Hf O Hf Hf O O Hf Th O O O O Gd O O O Gd O Gd O Gd Gd O Th Gd O O O", "tags": "101000111111111001111000110001010101111100111011101011100000001001110000112112112122122211111222121211211222112211112222212112211111212222212221111111111111111111111", "positions_angstrom": [[3.8, 8.748, 10.123], [4.009, 0.845, 5.606], [1.456, 2.754, 12.063], [4.506, 9.771, 5.72], [3.148, 3.468, 6.073], [2.521, 4.906, 6.669], [3.482, 4.901, 9.581], [9.453, 2.918, 9.035], [2.047, 0.801, 14.28], [1.858, 10.125, 11.682], [3.046, 1.911, 10.244], [10.433, 8.127, 12.456], [9.979, 7.879, 16.654], [7.975, 7.3, 12.402], [5.716, 3.936, 14.014], [4.399, 2.02, 7.966], [7.486, 9.611, 5.912], [4.521, 2.289, 9.548], [3.806, 6.25, 10.299], [5.695, 1.563, 10.35], [4.759, 10.415, 12.139], [7.993, 0.663, 5.771], [10.472, 0.589, 6.155], [8.596, 8.468, 5.498], [5.967, 0.101, 11.086], [5.701, 7.272, 11.472], [9.773, 7.464, 6.054], [3.448, 8.718, 5.009], [9.188, 4.302, 8.183], [1.571, 1.791, 15.523], [3.411, 1.947, 6.668], [6.701, 6.251, 12.232], [0.634, 7.739, 5.164], [1.669, 2.846, 10.487], [2.069, 1.305, 7.326], [1.328, 8.163, 9.87], [7.784, 4.045, 19.341], [9.403, 7.344, 11.533], [9.224, 6.779, 15.647], [8.74, 3.198, 10.437], [2.666, 6.396, 5.961], [0.243, 10.16, 8.551], [9.302, 8.118, 10.079], [4.694, 3.866, 9.818], [10.253, 6.174, 14.588], [9.349, 5.873, 5.981], [6.084, 9.666, 9.737], [2.409, 8.732, 10.978], [9.792, 5.717, 11.363], [8.902, 1.745, 8.049], [7.074, 2.987, 14.296], [9.834, 4.478, 6.694], [2.078, 4.384, 10.166], [8.785, 4.371, 11.551], [0.484, 2.512, 9.441], [1.863, 9.152, 6.85], [10.144, 7.732, 7.63], [6.03, 9.548, 5.139], [9.42, 3.087, 5.889], [0.948, 4.583, 6.843], [9.185, 1.55, 6.449], [3.348, 5.159, 8.027], [4.819, 7.469, 10.114], [7.209, 9.273, 7.475], [2.166, 7.961, 5.735], [7.272, 10.403, 12.025], [10.491, 8.565, 9.017], [8.728, 5.55, 16.61], [1.078, 0.036, 7.211], [4.611, 9.432, 7.318], [5.838, 8.989, 8.273], [5.655, 7.423, 8.661], [8.496, 6.356, 19.206], [5.477, 4.381, 20.381], [1.536, 4.381, 23.938], [7.291, 4.994, 11.418], [8.0, 7.747, 15.12], [3.975, 0.872, 23.988], [0.851, 9.616, 13.411], [2.837, 5.507, 13.91], [1.571, 2.634, 21.982], [0.558, 6.122, 18.259], [1.535, 0.881, 23.935], [6.788, 7.875, 23.939], [9.628, 0.042, 13.71], [5.413, 4.375, 22.465], [0.164, 4.378, 22.463], [8.081, 6.124, 23.563], [5.42, 2.546, 17.996], [6.427, 2.61, 19.816], [0.612, 9.475, 18.306], [1.746, 6.035, 19.855], [8.352, 9.254, 18.792], [3.978, 4.374, 23.989], [5.412, 0.873, 22.466], [9.225, 0.877, 23.991], [5.606, 9.88, 18.149], [1.573, 9.626, 21.981], [3.296, 9.46, 17.053], [9.228, 4.376, 23.988], [2.8, 0.921, 19.244], [0.331, 7.867, 20.38], [9.544, 2.629, 22.173], [9.328, 3.735, 12.914], [8.453, 2.834, 17.0], [8.079, 9.624, 23.564], [9.549, 9.629, 22.175], [4.296, 2.624, 22.175], [6.681, 9.806, 19.799], [0.842, 3.11, 14.881], [6.823, 6.126, 21.98], [9.547, 6.126, 22.169], [7.804, 1.169, 19.412], [3.437, 7.307, 14.079], [5.97, 7.886, 20.266], [9.317, 4.477, 18.16], [8.078, 2.626, 23.566], [4.297, 9.623, 22.173], [6.824, 9.62, 21.982], [6.787, 4.378, 23.936], [1.537, 7.875, 23.932], [4.074, 0.711, 17.469], [1.574, 6.123, 21.976], [9.696, 7.818, 18.702], [2.737, 7.836, 12.287], [4.298, 6.124, 22.172], [0.162, 0.879, 22.465], [2.746, 4.36, 19.159], [0.432, 0.874, 20.28], [7.86, 0.67, 15.696], [1.832, 9.683, 19.845], [1.532, 2.674, 19.794], [9.229, 7.874, 23.985], [5.208, 0.895, 15.817], [0.164, 7.875, 22.46], [5.416, 7.873, 22.466], [2.828, 6.123, 23.561], [2.827, 2.625, 23.564], [3.977, 7.873, 23.989], [6.615, 5.978, 19.777], [2.829, 9.622, 23.563], [6.821, 2.624, 21.983], [6.784, 0.874, 23.936], [6.563, 2.282, 16.188], [9.488, 0.836, 17.949], [2.744, 2.111, 16.597], [0.179, 2.85, 18.353], [5.311, 3.984, 15.624], [5.478, 0.871, 20.412], [3.371, 1.486, 12.634], [4.662, 3.128, 13.141], [5.996, 5.522, 13.52], [3.45, 6.653, 16.371], [5.101, 8.033, 16.95], [1.858, 8.427, 14.733], [0.9, 4.772, 13.407], [5.215, 8.27, 14.735], [9.275, 2.11, 14.472], [1.73, 7.962, 16.863], [2.666, 7.819, 19.341], [7.233, 9.536, 14.09], [4.091, 4.661, 17.298], [0.419, 4.401, 20.375], [5.576, 6.085, 18.063], [0.269, 1.009, 16.126]]}, "structure_after_r2SCAN": {"cell_angstrom": [10.5, 10.5, 29.0], "elements": "O O O Si O Si Si Si O O O O O O Si O Si Si O O O O O O Si O Si O O Si Si Si O Si O O O Si Si O O O O O O O O Si O O O Si O Si O O O O O O Si O Si O Si O Si O Si O Si O O O O O O O Hf O O O O O O Hf Hf Hf O Hf O Hf O O Hf O O O O O O O O O O Hf O O Hf O O O O Hf O Hf Hf O O O O Hf O Hf O O Hf O O O Hf Hf O O Hf Hf Hf Hf O Hf Hf O O Hf Th O O O O Gd O O O Gd O Gd O Gd Gd O Th Gd O O O", "tags": "101000111111111001111000110001010101111100111011101011100000001001110000112112112122122211111222121211211222112211112222212112211111212222212221111111111111111111111", "positions_angstrom": [[3.663, 8.74, 10.108], [4.009, 0.845, 5.606], [1.302, 2.759, 12.082], [4.506, 9.771, 5.72], [3.148, 3.468, 6.073], [2.521, 4.906, 6.669], [3.472, 4.9, 9.589], [9.41, 2.92, 9.027], [1.441, 0.895, 14.184], [1.768, 10.046, 11.667], [2.948, 1.907, 10.242], [10.366, 8.049, 12.259], [9.025, 8.017, 16.295], [7.898, 7.27, 12.164], [5.321, 4.031, 13.688], [4.399, 2.02, 7.966], [7.486, 9.611, 5.912], [4.418, 2.278, 9.562], [3.877, 6.226, 10.309], [5.561, 1.548, 10.396], [4.73, 10.337, 12.252], [7.993, 0.663, 5.771], [10.472, 0.589, 6.155], [8.596, 8.468, 5.498], [5.861, 0.112, 11.088], [5.603, 7.505, 11.477], [9.773, 7.464, 6.054], [3.448, 8.718, 5.009], [9.188, 4.302, 8.183], [0.839, 1.933, 15.32], [3.411, 1.947, 6.668], [6.561, 6.327, 12.046], [0.634, 7.739, 5.164], [1.617, 2.87, 10.528], [2.069, 1.305, 7.326], [1.233, 8.083, 9.842], [6.997, 4.253, 19.156], [9.295, 7.331, 11.333], [8.589, 6.733, 15.314], [8.54, 3.155, 10.344], [2.666, 6.396, 5.961], [0.243, 10.16, 8.551], [9.173, 8.204, 9.952], [4.657, 3.843, 9.8], [9.912, 6.336, 14.484], [9.349, 5.873, 5.981], [5.975, 9.676, 9.738], [2.285, 8.63, 10.985], [9.636, 5.697, 11.094], [8.902, 1.745, 8.049], [6.57, 2.973, 13.996], [9.834, 4.478, 6.694], [2.065, 4.4, 10.192], [8.51, 4.448, 11.316], [0.418, 2.558, 9.485], [1.863, 9.152, 6.85], [10.144, 7.732, 7.63], [6.03, 9.548, 5.139], [9.42, 3.087, 5.889], [0.948, 4.583, 6.843], [9.185, 1.55, 6.449], [3.348, 5.159, 8.027], [4.752, 7.53, 10.087], [7.209, 9.273, 7.475], [2.166, 7.961, 5.735], [7.178, 10.524, 12.003], [10.445, 8.582, 8.984], [8.146, 5.446, 16.207], [1.078, 0.036, 7.211], [4.611, 9.432, 7.318], [5.838, 8.989, 8.273], [5.655, 7.423, 8.661], [7.591, 6.514, 18.662], [4.611, 4.481, 19.961], [0.644, 4.551, 23.47], [7.057, 5.134, 11.066], [7.324, 7.466, 14.591], [3.083, 1.042, 23.52], [0.456, 9.69, 13.205], [2.489, 5.387, 14.26], [0.68, 2.804, 21.514], [-0.274, 6.332, 17.858], [0.643, 1.051, 23.467], [5.896, 8.045, 23.471], [9.2, -0.115, 13.613], [4.521, 4.545, 21.997], [-0.727, 4.547, 21.995], [7.189, 6.294, 23.095], [4.628, 2.628, 17.592], [5.642, 2.779, 19.384], [-0.265, 9.604, 17.957], [0.911, 6.22, 19.435], [7.524, 9.442, 18.414], [3.086, 4.544, 23.521], [4.521, 1.043, 21.998], [8.334, 1.046, 23.523], [4.912, 10.239, 17.666], [0.682, 9.795, 21.513], [2.315, 9.735, 17.199], [8.337, 4.546, 23.521], [1.988, 1.239, 18.889], [-0.525, 7.969, 19.963], [8.652, 2.798, 21.705], [8.898, 3.917, 12.767], [7.489, 2.885, 16.96], [7.187, 9.793, 23.096], [8.657, 9.799, 21.707], [3.404, 2.793, 21.708], [5.879, 10.036, 19.396], [0.106, 3.2, 14.639], [5.931, 6.296, 21.512], [8.655, 6.296, 21.702], [7.025, 1.294, 19.257], [3.008, 7.311, 14.145], [5.08, 8.066, 19.626], [8.553, 4.61, 17.934], [7.186, 2.796, 23.098], [3.406, 9.792, 21.705], [5.932, 9.79, 21.514], [5.896, 4.548, 23.468], [0.645, 8.044, 23.464], [3.318, 0.963, 17.162], [0.682, 6.292, 21.509], [8.817, 7.97, 18.323], [2.6, 7.628, 12.226], [3.406, 6.293, 21.705], [-0.73, 1.049, 21.998], [1.873, 4.536, 18.754], [-0.388, 1.034, 19.824], [7.121, 0.711, 15.396], [1.088, 9.905, 19.334], [0.759, 2.895, 19.367], [8.337, 8.044, 23.517], [4.243, 1.174, 15.312], [-0.727, 8.045, 21.993], [4.524, 8.043, 21.998], [1.937, 6.293, 23.093], [1.936, 2.795, 23.096], [3.086, 8.043, 23.521], [5.762, 6.049, 19.338], [1.937, 9.792, 23.095], [5.929, 2.794, 21.515], [5.893, 1.044, 23.468], [5.858, 2.319, 15.852], [8.686, 0.989, 17.711], [2.001, 2.423, 16.347], [-0.603, 3.022, 17.946], [4.843, 4.085, 15.272], [4.601, 1.056, 19.961], [3.21, 1.404, 12.867], [4.255, 3.296, 12.765], [5.772, 5.554, 13.234], [2.582, 6.897, 16.26], [4.123, 8.143, 17.234], [1.482, 8.598, 14.494], [0.546, 4.852, 13.279], [4.587, 8.299, 14.909], [8.66, 2.015, 14.018], [0.806, 8.135, 16.498], [1.894, 7.962, 19.033], [6.625, 9.458, 13.96], [3.139, 4.721, 16.573], [-0.506, 4.61, 19.907], [4.7, 6.021, 17.685], [-0.446, 1.13, 15.91]]}, "run_times": ["melt and quench of 2 cells with the learned potential PET-MAD, 64 runs (165 atoms): 2,091 to 6,829 s each on 4 vCPUs (AMD EPYC, Intel Xeon).", "r²SCAN relaxation in VASP, 128 runs (165 atoms): 1,042 to 4,880 s each on 16 vCPUs (AMD EPYC, Intel Xeon).", "HSE06 single point in VASP, 4 runs (165 atoms): 1,781 to 2,546 s each on 16 vCPUs (AMD EPYC)."]}